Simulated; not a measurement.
{"formula": "Na2Te4O9", "space_group": "P-1", "property": "effective masses", "method": {"name": "r²SCAN without spin–orbit coupling or phonons, as the bare bands' conductivity masses, averaged over each edge's carriers at 300 K", "program": "The DFT code and BoltzTraP2 26.3.1", "known_error": "We have no test on bands as narrow as its holes', whose masses depend strongly on the functional, and whose real carriers often hop as small polarons, while in our tests the electrons' masses of 12 semiconductors were 8% off HSE06's."}, "notes": ["A carrier's mass is the harmonic mean over directions.", "The distance to the next band is the least at one k-point, among the states within 0.1 eV of the edge.", "Spin–orbit coupling on its heavy atoms can change the masses markedly.", "Coordinates of k are in the reciprocal axes of the conventional cell.", "The remaining notes are on the crystal's structure and ground state.", "The gap in r²SCAN is typically 20 to 30% too narrow, by our tests."], "caution": "Some of these results are doubtful; see the notes after them.", "structure": {"cell": {"a": 6.901, "b": 7.389, "c": 10.528, "alpha": 109.88, "beta": 90.44, "gamma": 110.11}, "sites": [["Na", "2i", 0.0194, 0.3221, 0.3641], ["Na", "2i", 0.477, 0.7187, 0.4877], ["Te", "2i", 0.0133, 0.7864, 0.9912], ["Te", "2i", 0.0276, 0.8276, 0.3317], ["Te", "2i", 0.4572, 0.1326, 0.7841], ["Te", "2i", 0.4788, 0.2946, 0.1955], ["O", "2i", 0.0342, 0.3386, 0.8589], ["O", "2i", 0.0366, 0.3743, 0.5963], ["O", "2i", 0.0598, 0.996, 0.8845], ["O", "2i", 0.2815, 0.3588, 0.0927], ["O", "2i", 0.2846, 0.1861, 0.6665], ["O", "2i", 0.3322, 1.0007, 0.1135], ["O", "2i", 0.3387, 0.8311, 0.3343], ["O", "2i", 0.3388, 0.842, 0.7001], ["O", "2i", 0.3638, 0.3593, 0.3534]], "relaxed_in": "r²SCAN", "starting_structure": "a calculated one from the Materials Project"}, "values": {"electron_mass_mₑ": 1.4, "electron_masses_by_direction_mₑ": {"at 25° from the normal to the bc plane": 1.0, "at 22° from b": 1.2, "at 14° from [1−1−1]": 2.3}, "electron_density_of_states_mass_mₑ": 1.4, "effective_density_of_conduction_states_at_300_K_per_cm3": 4.4e+19, "conduction_bottom_at": "zone-boundary point k = (0.5, 0, −0.5)", "distance_to_the_next_conduction_band_eV": 0.28, "hole_mass_mₑ": 3.6, "hole_masses_by_direction_mₑ": {"at 3° from [1−10]": 1.6, "at 11° from [110]": 5.8, "at 9° from the normal to the ab plane": 24}, "hole_density_of_states_mass_mₑ": 5.4, "effective_density_of_valence_states_at_300_K_per_cm3": 3.1e+20, "valence_top_at": "near k = (0.09, −0.39, 0.17)", "distance_to_the_next_valence_band_eV": 0.11}, "ground_state": {"method": "r²SCAN", "program": "dft", "energy_above_hull_meV_per_atom": 0, "magnetic_order": "none"}, "notes_on_the_results": {"notes": ["HSE06 puts the valence top at zone-boundary point k = (0, 0.5, 0), so the holes' masses may differ from these."]}, "run_times": {"this_property": ["r²SCAN single point with band energies, 6 runs (30 atoms, 24 k-points): from 9 s (bands at 1 k-point) to 61 s (bands at 320 k-points) on 16 vCPUs, summing to 3.5 min.", "BoltzTraP2, band interpolation and Boltzmann transport (30 atoms, 7 bands, 581 irreducible k-points): 8 s on 4 vCPUs (AMD EPYC).", "Together these used 57 vCPU-minutes."]}}